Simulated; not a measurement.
{"formula": "Au8AlSn2", "space_group": "C2/m", "property": "plasma frequency and Fermi velocity", "method": {"name": "r²SCAN", "program": "The DFT code and BoltzTraP2 26.3.1", "known_error": "In our tests on 28 metals, its plasma frequencies missed the measured ones by 13% in the median and were mostly too high, most of all in the magnets Fe and FeSn, at 1.7 and 2.6 times the measured."}, "notes": ["BoltzTraP2 interpolated the bands from 2129 irreducible k-points. The sums over the Fermi surface are at 300 K, without spin–orbit coupling. The plasma frequency is Drude's, unscreened. All electrons are taken to have one mean free path λ, which isn't calculated. Correlations that make electrons heavier are left out."], "values": {"plasma_frequency_eV": 6.05, "rms_fermi_velocity_1e5_m_per_s": 8.93, "resistivity_times_mean_free_path_1e-16_ohm_m2": 12.6, "lowest_plasma_frequency_eV": 5.29, "highest_plasma_frequency_eV": 6.65, "resistivity_times_mean_free_path_along_best_axis_1e-16_ohm_m2": 10.8, "resistivity_times_mean_free_path_along_worst_axis_1e-16_ohm_m2": 16.1}, "structure": {"cell": {"a": 14.149, "b": 4.23, "c": 7.366, "beta": 100.13}, "sites": [["Au", "4i", 0.1249, 0, 0.7839], ["Au", "4i", 0.1515, 0, 0.2882], ["Au", "4i", 0.3156, 0, 0.9551], ["Au", "4i", 0.4899, 0, 0.7824], ["Al", "2a", 0, 0, 0], ["Sn", "4i", 0.3461, 0, 0.4503]], "relaxed_in": "r²SCAN", "starting_structure": "a calculated one from the Alexandria database"}, "ground_state": {"method": "r²SCAN", "program": "dft", "energy_above_hull_meV_per_atom": 63, "magnetic_order": "none"}, "notes_on_the_results": {"notes": ["The plasma frequency is 6.65 eV along b, 6.14 at 15° from c and 5.29 at 15° from the normal to the bc plane, with a root mean square of 6.05. On their own k-mesh, these sums have 0.35 states per eV and atom at the Fermi level.", "The resistivity times λ is 10.8 × 10⁻¹⁶ Ω m² along b, 12.1 at 18° from c and 16.1 at 18° from the normal to the bc plane, with a harmonic mean of 12.6."]}, "run_times": {"this_property": ["r²SCAN single point with band energies, 9 runs (11 atoms, 225 k-points): from 26 s (bands at 113 k-points) to 75 s (bands at 787 k-points) on 16 vCPUs (Intel Xeon), summing to 7.0 min.", "BoltzTraP2, band interpolation and Boltzmann transport, 4 runs (11 atoms, 7 bands): from 11 s (282 irreducible k-points) to 23 s (2,129 irreducible k-points) on 4 vCPUs (AMD EPYC), summing to 63 s.", "Together these used 1.9 vCPU-hours."]}}